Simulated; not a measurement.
{"film": "amorphous In–Ga oxide (In:Ga = 2:1)", "defect": "one added H", "method": "Plane-wave PAW DFT in VASP 6.6.1, with the potentials In_d, Ga_d_GW, Zn, O and H, at 450 eV, in a periodic amorphous cell of about 72 metal atoms, made self-consistent at the one k-point (¼, ¼, ¼). Each run begins with a rough one in PBEsol, which in a charged cell gives a BRMIX warning, as it starts from neutral atoms. Every run is a single point at a structure that r²SCAN relaxed in our DFT code, in a cell that a learned potential had quenched. A defect's structure is a minimum from a search about one site. It needn't be the lowest there, nor its charge the stable one. The cell has one defect for about 100 O, and a uniform background cancels any charge. Its O are matched to the perfect film's by the least movement, which also names any vacant site, and a distance from the defect is from the nearest of that site and its H. r²SCAN and LAK are meta-GGAs, and HSE06 is a screened hybrid. A shift is a core electron's binding energy, as XPS sees it, less its element's mean in the perfect cell. An initial-state shift has no hole, and is that of the depth of r²SCAN's 1s level, for the metals too. A shift with the hole comes from the cost in total energy of taking an electron from one atom's O 1s, In 3d, Ga 2p or Zn 2p shell and out of the cell, while the valence electrons relax, without spin, and the atoms and the other core electrons are held. That cost less the 1s level's depth is set against its mean over eight O, or two atoms of that metal, drawn at random from the perfect cell, and the difference is added to the initial-state shift. A defect's cell is aligned with the perfect one on the levels of the half of the atoms that lie furthest from the defect. The atoms described are any hydroxyl's O, the nearest metal to any H on metal and, where electrons are trapped, the nearby metal or pair of metals whose spheres gain most s electrons in r²SCAN. Beside an H, those must also match the metals that hold the electrons in our DFT code. If that leaves no O or no metal, the most changed one is added, which is that within 4 Å whose 1s level the defect moves most, up or down. In, Ga and Zn count as bonded to O within 2.65, 2.35 and 2.5 Å, and to H within 2.45, 2.2 and 2.25, and H to O within 1.3.", "film's_making": "The film is modelled by 8 cubic, periodic and stoichiometric cells of 180 atoms, with no surface and no hydrogen of their own. A learned potential cooled each from a melt, at 10 K/ps from 1,900 to 700 K, at no pressure. r²SCAN relaxed the cells to zero pressure, though a cube keeps a shear stress of about 1 GPa, and aged them: it put a vacancy (neutral, and +2) or a proton at each O, or a hydride beside each metal atom, relaxed, undid that and relaxed again, and kept any form that was over 0.04 eV lower with no O–O or metal–metal bond. A wider search can still find lower ones. A sputtered or ALD film isn't made so, and its structure may differ.", "known_errors": "An initial-state shift can have the wrong sign beside a defect: in our first 450 or so defects, r²SCAN's hole added 0.4 to 1.0 eV at a hydroxyl, and took 0.3 to 1.0 eV from a metal with trapped electrons, 0.2 ± 0.1 from a hydride's metal and 0.1 ± 0.2 from an O beside a vacancy. Beside a charged defect that was alone, with no free carriers, the shifts would be roughly 0.2 eV higher for each positive charge and lower for each negative one, which can be 100% of them, and that isn't added. The few drawn atoms leave the zero of the shifts with a hole unsure by about 0.04 eV, or 8% of a shift of 0.5 eV. In five defects' cells, a cutoff of 600 eV or four k-points moved r²SCAN's shifts by at most 0.01 eV, or 2% of their mean size. Between gases, such shifts were within about 5% of those of PySCF with all electrons, though each metal had only two or three gases. No larger cell was tried, and no second code has repeated a film.", "lab_check": "Against hydroxyls' measured O 1s shifts in eight crystalline hydroxides and oxyhydroxides, r²SCAN's were 14% (0.16 eV) off on average, mostly too small, which passes our bar of 25%. LAK's and HSE06's were 12% off. In amorphous InGaZnO₄, ZnGa₂O₄ and ZnAl₂O₄, seven separations of O 1s from a metal's line, less the same in that metal's own oxide, were 92% (0.23 eV) off in r²SCAN, which misses that bar, though the sources themselves scatter by 0.1 to 0.3 eV. The shifts of metal–metal bonds in GaSe and InSe had the right sign and were 33% too small, but are too few for a test. No shift at a vacancy or a hydride was checked.", "series": "XPS shifts: added H atoms in amorphous In–Ga oxide (In:Ga = 2:1)", "cell": {"name": "cell 4, site 168", "atoms_with_no_defect": "In48 Ga24 O108", "side_Å": 13.19, "film's_density_g/cm³": 6.44}, "charge": "−1", "hydrogen_is": "H on metal", "atoms_within_4_Å_of_the_defect_or_described_below,_by_their_numbers_in_this_cell,_xyz_in_Å": "H 180: 0.00 0.00 0.00; Ga 69: 0.94 -1.08 -0.63; In 36: -1.68 0.38 1.19; O 151: -0.11 0.04 2.45; O 87: -2.27 -0.89 -0.29; O 158: -0.94 2.35 0.38; O 171: 2.39 -0.05 -1.24; O 168: -0.02 -1.40 -2.31; O 169: 2.03 -1.59 0.85; O 116: 0.19 1.77 -2.24; Ga 71: -1.52 -2.17 -1.38; O 145: -0.12 -2.99 -0.33; Ga 56: -1.32 2.41 -1.45; Ga 70: 0.59 3.29 0.76; In 38: 1.41 -1.39 2.87; In 20: 2.38 1.90 -1.93; In 23: 3.77 -0.19 0.26; O 97: -3.02 1.71 -1.57; O 153: 1.97 2.88 1.91", "about_this_form": ["This form came from a search for H on metal, which usually isn't the lowest at this charge: in r²SCAN a hydroxyl beside a metal–metal bond is often lower."], "atoms": [{"line": "O 1s of atom 145", "is": "the most changed O within 4 Å", "neighbours_(and_how_many_O_each_metal_has)": "Ga at 1.93 Å (5 O), In at 2.08 Å (5 O), Ga at 2.21 Å (4 O), In at 2.40 Å (6 O)", "from_the_defect_Å": 3.01, "in_the_perfect_film": "Ga at 1.94 Å (5 O), Ga at 2.07 Å (5 O), In at 2.08 Å (5 O), In at 2.36 Å (6 O)", "moved_from_there_Å": 0.06, "initial-state_shift_in_r²SCAN_eV": -0.31, "of_which_the_change_from_the_perfect_film_eV": -0.24, "shift_with_the_hole_eV": {"r²SCAN": -0.36, "LAK": -0.38, "HSE06": -0.39}}, {"line": "Ga 2p of atom 69", "is": "the nearest metal to an H on metal", "neighbours": "O at 1.88, 1.91, 1.96 and 2.21 Å; H at 1.56 Å; nearest metal Ga at 2.79 Å", "from_the_defect_Å": 1.56, "in_the_perfect_film": "O at 1.87, 1.88, 1.91, 2.03 and 2.07 Å; nearest metal Ga at 2.90 Å", "moved_from_there_Å": 0.77, "initial-state_shift_in_r²SCAN_eV": -0.48, "of_which_the_change_from_the_perfect_film_eV": -0.43, "shift_with_the_hole_eV": {"r²SCAN": -0.61, "LAK": -0.68, "HSE06": -0.67}}], "other_atoms_within_4_Å": {"columns": "the atom (and its neighbours), its distance from the defect in Å, its initial-state shift in r²SCAN, and the change in that from the perfect film, in eV", "rows": ["In 36 (5 O and 1 H, was 5 O) 2.09 -0.20 0.03", "O 151 (In2Ga) 2.45 -0.38 -0.13", "O 87 (In2Ga) 2.45 -0.70 -0.22", "O 158 (InGa2) 2.56 0.20 0.05", "O 171 (In2Ga) 2.69 -0.69 -0.12", "O 168 (InGa2) 2.70 -0.17 -0.14", "O 169 (In3Ga) 2.72 -0.38 -0.07", "O 116 (In2Ga) 2.86 -0.53 0.03", "Ga 71 (5 O) 2.98 -0.32 -0.14", "Ga 56 (4 O) 3.11 -0.09 0.08", "Ga 70 (4 O) 3.43 0.11 0.06", "In 38 (5 O) 3.48 -0.07 0.01", "In 20 (6 O) 3.61 -0.27 -0.03", "In 23 (5 O) 3.79 -0.03 -0.04", "O 97 (In2Ga) 3.81 -0.14 0.01", "O 153 (InGa2) 3.98 0.13 0.02"]}, "initial-state_shifts_in_r²SCAN_of_the_cell's_108_O": {"mean_change_from_the_perfect_film_of_the_10_within_4_Å_eV": -0.08, "greatest_eV": {"here": 0.61, "at_the_same_sites_in_the_perfect_film": 0.6}, "number_over_+0.8_eV": {"here": 0, "at_the_same_sites_in_the_perfect_film": 0}}, "rough_addition_to_the_shifts_beside_the_defect_if_it_were_alone,_with_no_background_or_free_carriers,_as_a_point_charge_in_the_film's_calculated_static_permittivity_eV": -0.17, "mean_seconds_for_one_hole_on_16_vCPUs,_with_the_last_two_starting_from_r²SCAN's_orbitals": {"the start in PBEsol": 284, "r²SCAN": 491, "LAK": 920, "HSE06": 3021}, "run_times": ["r²SCAN ground state, with core levels and field gradients, in VASP, 2 runs (180 to 181 atoms): 835 to 1,107 s each on 16 vCPUs (AMD EPYC).", "single points with a core hole in r²SCAN, then LAK, then HSE06, in VASP, 2 runs (181 atoms): 4,366 to 5,070 s each on 16 vCPUs (AMD EPYC).", "LAK ground state, with core levels and field gradients, in VASP (181 atoms): 937 s on 16 vCPUs (Intel Xeon).", "HSE06 ground state, with core levels and field gradients, in VASP (181 atoms): 2,726 s on 16 vCPUs (Intel Xeon)."]}